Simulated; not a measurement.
{"formula": "MoPd2Ge3", "space_group": "Pmc2_1", "property": "plasma frequency and Fermi velocity", "method": {"name": "r²SCAN", "program": "The DFT code and BoltzTraP2 26.3.1", "known_error": "In our tests on 28 metals, its plasma frequencies missed the measured ones by 13% in the median and were mostly too high, most of all in the magnets Fe and FeSn, at 1.7 and 2.6 times the measured."}, "notes": ["BoltzTraP2 interpolated the bands from 480 irreducible k-points. The sums over the Fermi surface are at 300 K, without spin–orbit coupling. The plasma frequency is Drude's, unscreened. All electrons are taken to have one mean free path λ, which isn't calculated. Correlations that make electrons heavier are left out."], "structure": {"cell": {"a": 3.546, "b": 9.432, "c": 5.666}, "sites": [["Mo", "2a", 0, 0.1059, 0], ["Pd", "2a", 0, 0.21, 0.4971], ["Pd", "2b", 0.5, 0.462, 0.5119], ["Ge", "2a", 0, 0.3772, 0.8322], ["Ge", "2b", 0.5, 0.0591, 0.682], ["Ge", "2b", 0.5, 0.279, 0.1877]], "relaxed_in": "r²SCAN", "starting_structure": "a calculated one from the Alexandria database"}, "values": {"plasma_frequency_eV": 3.21, "rms_fermi_velocity_1e5_m_per_s": 4.64, "resistivity_times_mean_free_path_1e-16_ohm_m2": 24.3, "lowest_plasma_frequency_eV": 2.21, "highest_plasma_frequency_eV": 3.82, "resistivity_times_mean_free_path_along_best_axis_1e-16_ohm_m2": 18.9, "resistivity_times_mean_free_path_along_worst_axis_1e-16_ohm_m2": 45.3}, "ground_state": {"method": "r²SCAN", "program": "dft", "energy_above_hull_meV_per_atom": 10, "magnetic_order": "none"}, "notes_on_the_results": {"notes": ["The plasma frequency is 3.82 eV along a, 3.39 along c and 2.21 along b, with a root mean square of 3.21. On their own k-mesh, these sums have 0.29 states per eV and atom at the Fermi level.", "The resistivity times λ is 18.9 × 10⁻¹⁶ Ω m² along a, 20.6 along c and 45.3 along b, with a harmonic mean of 24.3."]}, "run_times": {"this_property": ["r²SCAN single point with band energies, 5 runs (12 atoms, 240 k-points): from 17 s (bands at 80 k-points) to 43 s (bands at 320 k-points) on 16 vCPUs (AMD EPYC), summing to 2.8 min.", "BoltzTraP2, band interpolation and Boltzmann transport, 3 runs (12 atoms, 4 bands): from 5 s (189 irreducible k-points) to 7 s (480 irreducible k-points) on 4 vCPUs (Intel Xeon), summing to 18 s.", "Together these used 46 vCPU-minutes."]}}